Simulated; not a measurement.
{"formula": "K4Mo5O15(SeO3)2·2H2O", "space_group": "C2", "property": "spin–orbit splittings at the band edges", "method": {"name": "r²SCAN with spin–orbit coupling", "program": "dft", "known_error": "In our tests on 11 semiconductors with no atom heavier than tellurium, r²SCAN's split-off energies were typically 5% under the measured ones (in Carrier and Wei, arXiv:cond-mat/0403409), while its gaps are usually too narrow, and its spin splittings have had only one test against measurement (Sakano et al., arXiv:1205.3005)."}, "notes": ["The bands, and so the gap, were made self-consistent with spin–orbit coupling, with no atom moved.", "Coordinates of k are in the reciprocal axes of the conventional cell.", "The remaining notes are on the crystal's structure and ground state.", "In a wide-gap oxide of Ti, V, Nb, Ta, Mo or W, the gap in r²SCAN is typically 0 to 15% below the measured edge of absorption, by our tests."], "values": {"r²SCAN_gap_without_the_coupling_eV": 3.14, "r²SCAN_gap_with_the_coupling_eV": 3.13, "valence_top_at": "Γ", "conduction_bottom_at": "zone-boundary point k = (1, 0, 0)", "valence_spin_splitting_meV": 0, "valence_spin_splitting_coefficient_α_eV_Å": "under 0.05", "conduction_spin_splitting_meV": 0, "conduction_spin_splitting_coefficient_α_eV_Å": "under 0.05"}, "structure": {"cell": {"a": 19.359, "b": 10.112, "c": 11.915, "beta": 108.73}, "sites": [["K", "4c", 0.0097, 0, 0.24], ["K", "4c", 0.1711, 0.1854, 0.7769], ["K", "4c", 0.1795, 0.7874, 0.9202], ["K", "4c", 0.1872, 0.2432, 0.4174], ["Mo", "2a", 0, 0.6666, 0], ["Mo", "2b", 0, 0.3662, 0.5], ["Mo", "4c", 0.1007, 0.1505, 0.0453], ["Mo", "4c", 0.101, 0.8838, 0.5623], ["Mo", "4c", 0.1476, 0.5633, 0.6295], ["Mo", "4c", 0.1492, 0.4665, 0.1103], ["H", "4c", 0.2016, 0.8063, 0.2231], ["H", "4c", 0.1693, 0.7373, 0.3745], ["H", "4c", 0.2036, 0.6109, 0.3424], ["H", "4c", 0.2211, 0.9353, 0.1705], ["Se", "4c", 0.0087, 0.3797, 0.8275], ["Se", "4c", 0.0198, 0.6511, 0.3341], ["O", "2a", 0, 0.0994, 0], ["O", "2b", 0, 0.9274, 0.5], ["O", "4c", 0.0358, 0.7711, 0.919], ["O", "4c", 0.043, 0.2618, 0.4298], ["O", "4c", 0.0565, 0.6966, 0.6308], ["O", "4c", 0.0587, 0.4906, 0.9309], ["O", "4c", 0.0585, 0.2416, 0.8568], ["O", "4c", 0.0595, 0.334, 0.1156], ["O", "4c", 0.061, 0.5409, 0.4445], ["O", "4c", 0.0715, 0.7868, 0.3757], ["O", "4c", 0.0785, 0.424, 0.6357], ["O", "4c", 0.0819, 0.6034, 0.1244], ["O", "4c", 0.1181, 0.9428, 0.7053], ["O", "4c", 0.1296, 0.0927, 0.1888], ["O", "4c", 0.1344, 0.0385, 0.9687], ["O", "4c", 0.1395, 1.0016, 0.4986], ["O", "4c", 0.1678, 0.2953, 0.0565], ["O", "4c", 0.1685, 0.7406, 0.5863], ["O", "4c", 0.1915, 0.5715, 0.779], ["O", "4c", 0.1921, 0.4509, 0.2608], ["O", "4c", 0.2056, 0.4773, 0.5745], ["O", "4c", 0.2122, 0.842, 0.1544], ["O", "4c", 0.209, 0.5573, 0.0617], ["O", "4c", 0.213, 0.7045, 0.3598]], "relaxed_in": "r²SCAN", "starting_structure": "a measured one from the Crystallography Open Database"}, "ground_state": {"method": "r²SCAN", "program": "dft", "energy_above_hull_meV_per_atom": 2, "magnetic_order": "none"}, "notes_on_the_results": {"notes": ["Without the coupling, neither edge is a threefold level that lies clear of the other bands, so no split-off energy is given.", "Spins at the valence edge: the band's two branches lie within 1 meV of each other. Near Γ they have no splitting that is linear in k, or one with a coefficient under 0.05 eV Å.", "Spins at the conduction edge: the band's two branches lie within 1 meV of each other. Near the zone-boundary point k = (1, 0, 0) they have no splitting that is linear in k, or one with a coefficient under 0.05 eV Å. The fit gives about 0.007, which is too small to be resolved here."]}, "run_times": {"this_property": ["r²SCAN+SOC single point with band energies (76 atoms, 12 k-points, with a search for the band edges over many further k-points): 21 min on 16 vCPUs (Intel Xeon)."]}}